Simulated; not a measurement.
{"formula": "RbTi2Br9", "space_group": "P2/c", "property": "point defect", "of": {"defect": "Ga on Ti's site"}, "method": {"name": "DD-RSH-CAM supercell at one k-point, with the atoms held where r²SCAN+rVV10 left them after a search in PBEsol, and corrected for its size", "program": "VASP 6.6.1, with our DFT code for the band gap and the permittivities, and pydefect 0.10.1 for the correction", "known_error": "Four deep acceptors' levels were 0.4 to 1.2 eV deeper than measured."}, "notes": ["Charges from +1 to −1 were calculated, in a supercell of 48 atoms whose images lie 11.6 Å apart. There, at one mean-value k-point, away from Γ, VASP relaxed ten defect structures with PBEsol, and then, with r²SCAN+rVV10, the best at each charge that the defect held. A relaxation stops, often at its first step in the second functional, once it is predicted to gain under 4 meV more in the first or 8 meV in the second, and that gain is counted. One that runs out of steps may have up to 50 meV left. The size correction (after Kumagai and Oba) uses a static permittivity of 6.6 to 10.7 by axis.", "VASP then ran DD-RSH-CAM on three of the defect's structures and on the perfect cell, with the atoms held. Those are the states that were stable in r²SCAN or might become so, and the hybrid hasn't tested any other charge. The valence-band top is the perfect cell's highest level, moved by r²SCAN's step from its k-point to the true top, and the gap of 3.9 eV is DD-RSH-CAM's by our DFT code. DD-RSH-CAM's share of exact exchange falls from 100% at short range to 23% at long range, which is the inverse of the crystal's electronic permittivity, and is half way between at 0.4 Å. Where a band edge is made of d levels whose shell isn't full, DD-RSH-CAM's gap can be far too wide: by 1 to 3 eV in the monoxides from MnO to NiO (Liu et al., 2020, J. Phys.: Condens. Matter 32, 015502). In our tests it is 0.7 eV too wide in TiO₂, whose shell is empty, and in LiCoO₂, whose cobalt has no moment, it is 6.5 eV where HSE06 gives 4.2.", "Only the nearest neighbours are listed, so longer bonds may be left out.", "The remaining notes are on the crystal's structure and ground state.", "The gap of a halide in r²SCAN+rVV10 is typically 25 to 35% too narrow, by our tests."], "values": {"host_band_gap_eV": 3.9, "stable_charges": [0, -1], "transition_levels": [{"charges": "0/-1", "above_valence_band_eV": 1.57, "below_conduction_band_eV": 2.33}]}, "structure": {"cell": {"a": 9.571, "b": 6.518, "c": 12.564, "beta": 113.09}, "sites": [["Rb", "2e", 0, 0.0856, 0.25], ["Ti", "4g", 0.3233, 0.245, 0.6321], ["Br", "2f", 0.5, 0.4571, 0.25], ["Br", "4g", 0.1067, 0.3985, 0.6534], ["Br", "4g", 0.2036, 0.0782, 0.0553], ["Br", "4g", 0.2944, 0.4022, 0.4541], ["Br", "4g", 0.4112, 0.0904, 0.8443]], "relaxed_in": "r²SCAN+rVV10", "starting_structure": "a guess, made by putting other elements into another crystal's structure, and relaxing or resizing it with learned potentials"}, "ground_state": {"method": "r²SCAN+rVV10", "program": "our DFT code", "energy_above_hull_meV_per_atom": 5, "magnetic_order": "none"}, "notes_on_the_results": {"notes": ["As the Fermi level rises through the gap, the defect's charge goes from 0 to −1. (0/−1) lies 1.57 eV above the valence-band top and 2.33 eV below the conduction-band bottom. No positive state was found to be stable in the gap.", "Counting from the valence-band top, the study from r²SCAN+rVV10's energies, in HSE06's gap of 2.7 eV, has (0/−1) at 0.99 eV. That puts (0/−1) 1.70 eV below HSE06's conduction-band bottom.", "At a charge of −1, it has 4 Br at 2.37 to 2.51 Å, where Ti had 6 Br at 2.38 to 2.66 Å (of which 2 Br are now 2.89 to 3.10 Å away), and lies 0.3 Å off the site. At a charge of 0, with one unpaired electron and 86% of the atoms' spin on two Br, it has 4 Br at 2.32 to 2.40 Å, where Ti had 6 Br at 2.38 to 2.66 Å (of which 2 Br are now 3.45 to 3.53 Å away), and lies 0.6 Å off the site."]}, "run_times": {"this_property": ["Our DFT code, r²SCAN DFPT permittivity and Born charges with their ground state (24 atoms, 24 k-points, further k-points of its own for the field's response): 59 s on 16 vCPUs (Intel Xeon).", "Our DFT code, RPA@r²SCAN dielectric matrix at one q-point with its ground state (24 atoms, 2 k-points, 3,008 empty bands, 100 eV screening cutoff): 8.1 min on 16 vCPUs (Intel Xeon).", "Our DFT code, DD-RSH-CAM single point (24 atoms, 12 k-points): 3.7 min on 32 vCPUs (Intel Xeon).", "Our DFT code, DD-RSH-CAM's screened stand-in single point with band energies (24 atoms, 12 k-points, bands at 3 k-points): 3.7 min on 32 vCPUs (Intel Xeon).", "Our DFT code, r²SCAN single point (24 atoms, 12 k-points): 10 s on 4 vCPUs (Intel Xeon).", "Our DFT code, r²SCAN single point (24 atoms, 60 k-points): 14 s on 16 vCPUs (Intel Xeon).", "Our DFT code, r²SCAN single point with band energies, 4 runs (24 atoms): from 10 s (45 k-points, bands at 4 k-points) to 16 s (12 k-points, bands at 55 k-points) on 16 vCPUs, summing to 54 s.", "Our DFT code, HSE06 single point with band energies (24 atoms, 12 k-points, bands at 3 k-points): 2.4 min on 32 vCPUs (Intel Xeon).", "Our DFT code, r²SCAN DFPT Γ-point phonons, permittivity and Born charges with their ground state (24 atoms, 24 k-points, further k-points of its own for the field's response): 94 s on 16 vCPUs (AMD EPYC).", "pydefect, finite-size charge corrections, 10 runs: 2 to 3 s each on 4 vCPUs (AMD EPYC), summing to 21 s.", "Its runs, timed or not, include those on the perfect crystal, and the semilocal search for the defect's structures."]}}